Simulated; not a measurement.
{"formula": "ZnO", "space_group": "F-43m", "property": "point defect", "of": {"defect": "Al on Zn's site"}, "method": {"name": "HSE06 supercell at one k-point, with the atoms held where r²SCAN left them after a search in PBEsol, and corrected for its size", "program": "VASP 6.6.1, with our DFT code for the band gap and the permittivities, and pydefect 0.10.1 for the correction", "known_error": "Twenty donors' levels were 0.13 eV from measured ones on average, but the eight deeper than 0.1 eV were 0.3 off and the worst 1.2."}, "notes": ["Charges from +1 to −1 were calculated, in a supercell of 54 atoms whose images lie 9.7 Å apart. There, at one mean-value k-point, away from Γ, VASP relaxed seven defect structures with PBEsol, and then, with r²SCAN, the best at each charge that the defect held. A relaxation stops, often at its first step in the second functional, once it is predicted to gain under 4 meV more in the first or 8 meV in the second, and that gain is counted. One that runs out of steps may have up to 50 meV left. The size correction (after Kumagai and Oba) uses a static permittivity of 9.3.", "Only the nearest neighbours are listed, so longer bonds may be left out.", "The remaining notes are on the crystal's structure and ground state.", "A real form can lie above another if it is made at high pressure or temperature. DFT can also misrank two forms, as r²SCAN puts rutile above anatase, and hcp Co above bcc.", "The gap of an oxide of Zn, Cd, In or tetravalent Sn in r²SCAN is often half the real one."], "caution": "Some of these results are doubtful; see the notes after them.", "structure": {"cell": {"a": 4.553}, "sites": [["Zn", "4a", 0, 0, 0], ["O", "4c", 0.25, 0.25, 0.25]], "relaxed_in": "r²SCAN", "starting_structure": "a calculated one from the Materials Project"}, "values": {"host_band_gap_eV": 2.4, "stable_charges": [1, 0], "further_charges_may_be_stable": true, "transition_levels": [{"charges": "+1/0", "above_valence_band_eV": 2.37, "below_conduction_band_eV": 0.03, "kind": "shallow donor"}]}, "measured": ["Measured on ZnO (P63mc): defect level below the conduction band 51.55 meV (for Al, donor, photoluminescence).", "Measured on ZnO (P63mc): defect level below the conduction band 53 meV, or 0.053 eV (for Al, donor, dilute limit).", "Measured on ZnO (P63mc): defect level below the conduction band 52 meV, or 0.052 eV (for Al, donor, Zn site).", "Measured on ZnO (P63mc): defect level below the conduction band 65 meV, or 0.065 eV (for Al, donor, Zn site, temperature-dependent Hall).", "Measured on ZnO (wurtzite, P63mc): defect level below the conduction band 53 meV (for Al, donor, Zn site)."], "ground_state": {"method": "r²SCAN", "program": "our DFT code", "energy_above_hull_meV_per_atom": 9, "magnetic_order": "none"}, "notes_on_the_results": {"notes": ["VASP then ran HSE06 on two of the defect's structures and on the perfect cell, with the atoms held. Those are the states that were stable in r²SCAN or might become so, and the hybrid hasn't tested any other charge. The valence-band top is the perfect cell's highest level, moved by r²SCAN's step from its k-point to the true top, and the gap of 2.4 eV is HSE06's by our DFT code.", "As the Fermi level rises through the gap, the defect's charge goes from +1 to 0. (+1/0) is shallow: no deeper state of its electron was found, and a hydrogen-like model with a calculated band mass of 0.19 free-electron masses binds it by roughly 0.031 eV. No negative state was found to be stable in the gap.", "Counting from the valence-band top, the study from r²SCAN's energies, in the same gap, has (+1/0) shallow, about 0.031 eV from the conduction-band bottom by a hydrogen-like model.", "At a charge of +1, it has 4 O at 1.79 Å, where Zn had 4 O at 1.97 Å.", "In HSE06 some of the charge is in a band at a charge of 0, so that state is left out.", "At a charge of −1 the extra electrons spread widely from each of the search's usual starting structures that settled in PBEsol, whose conduction band lies too low. So three distorted starting structures were relaxed again at a k-point where that band lies 0.97 eV higher. None gave a settled structure with those electrons localised in the gap. A DX centre isn't ruled out.", "These further numbers aren't settled. A state at a charge of 0 isn't counted, since some of the charge is in a band. If it is counted, then by HSE06's own states, at +1 and 0, (+1/0) lies 0.77 eV inside the conduction band. The energy of so spread an electron depends on the cell. At its one k-point, the perfect crystal's lowest empty level lies 1.24 eV above the conduction-band bottom, and the electron gains up to 0.21 eV by exchange with itself.", "A shallow level's depth isn't the hybrid's own, since the model takes its mass and permittivity from the study in r²SCAN. HSE06 often makes so wide a gap too narrow, by a few tenths of an eV or, in the widest, by over 2 eV, so levels may lie further from one edge or both than is given, and one just inside the true gap may be missed.", "The remaining notes are on the crystal's structure and ground state.", "The crystal lies 9 meV per atom above another structure of this formula, a measured one (COD 2300450) in space group P6_3mc."]}, "run_times": {"this_property": ["Our DFT code, r²SCAN single point (2 atoms, 7×7×7 k-mesh): 4 s on 4 vCPUs (AMD EPYC).", "Our DFT code, HSE06 single point (2 atoms, 9×9×9 k-mesh): 6 s on 16 vCPUs (AMD EPYC).", "Our DFT code, r²SCAN single point with band energies (2 atoms, 9×9×9 k-mesh, bands at 4 k-points): 6 s on 4 vCPUs (Intel Xeon).", "Our DFT code, r²SCAN DFPT Γ-point phonons, permittivity and Born charges with their ground state (2 atoms, 10×10×10 k-mesh, further k-points of its own for the field's response): 13 s on 4 vCPUs (AMD EPYC).", "pydefect, finite-size charge corrections, 7 runs: 2 s each on 4 vCPUs (AMD EPYC), summing to 14 s.", "Its runs, timed or not, include those on the perfect crystal, and the semilocal search for the defect's structures."]}}